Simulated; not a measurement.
{"formula": "Ba2AsSe3Br", "space_group": "Pnma", "property": "point defect", "of": {"defect": "Se vacancy", "site": ["Se", "8d", 0.209, 0.0017, 0.4175]}, "method": {"name": "DD-RSH-CAM supercell at one k-point, with the atoms held where r²SCAN+rVV10 left them after a search in PBEsol, and corrected for its size", "program": "VASP 6.6.1, with our DFT code for the band gap and the permittivities, and pydefect 0.10.1 for the correction", "known_error": "Seven anion vacancies' levels were 0.2 eV from measured ones on average."}, "notes": ["Charges from +2 to 0 were calculated, in a supercell of 56 atoms whose images lie 12.3 Å apart. There, at one mean-value k-point, away from Γ, VASP relaxed seven defect structures with PBEsol, and then, with r²SCAN+rVV10, the best at each charge that the defect held. A relaxation stops, often at its first step in the second functional, once it is predicted to gain under 4 meV more in the first or 8 meV in the second, and that gain is counted. One that runs out of steps may have up to 50 meV left. The size correction (after Kumagai and Oba) uses a static permittivity of 9 to 25 by axis. Of two sites it is on the one that is lowest at a charge of +2, by 0.83 eV in PBEsol. Its other charges were started only there, and on another site its levels may differ.", "Only the nearest neighbours are listed, so longer bonds may be left out.", "The remaining notes are on the crystal's structure and ground state.", "The gap in r²SCAN+rVV10 is typically 20 to 30% too narrow, by our tests."], "caution": "Some of these results are doubtful; see the notes after them.", "structure": {"cell": {"a": 12.281, "b": 7.091, "c": 9.993}, "sites": [["Ba", "4c", 0.1291, 0.25, 0.1421], ["Ba", "4c", 0.1592, 0.25, 0.6901], ["As", "4c", 0.4117, 0.25, 0.9715], ["Se", "4c", 0.395, 0.25, 0.2089], ["Se", "8d", 0.209, 0.0017, 0.4175], ["Br", "4c", 0.4479, 0.25, 0.6081]], "relaxed_in": "r²SCAN+rVV10", "starting_structure": "a calculated one from the Open Quantum Materials Database"}, "values": {"host_band_gap_eV": 3.18, "stable_charges": [2, 1, 0], "further_charges_may_be_stable": true, "transition_levels": [{"charges": "+2/+1", "above_valence_band_eV": 1.08, "below_conduction_band_eV": 2.09}, {"charges": "+1/0", "above_valence_band_eV": 1.42, "below_conduction_band_eV": 1.75}]}, "ground_state": {"method": "r²SCAN+rVV10", "program": "our DFT code", "energy_above_hull_meV_per_atom": 0, "magnetic_order": "none"}, "notes_on_the_results": {"notes": ["VASP then ran DD-RSH-CAM on three of the defect's structures and on the perfect cell, with the atoms held. Those are the states that were stable in r²SCAN or might become so, and the hybrid hasn't tested any other charge. The valence-band top is the perfect cell's highest level, moved by r²SCAN's step from its k-point to the true top, and the gap of 3.2 eV is DD-RSH-CAM's by our DFT code. DD-RSH-CAM's share of exact exchange falls from 100% at short range to 19% at long range, which is the inverse of the crystal's electronic permittivity, and is half way between at 0.4 Å.", "As the Fermi level rises through the gap, the defect's charge goes from +2 to +1, then 0. (+2/+1) lies 1.08 eV above the valence-band top and 2.09 eV below the conduction-band bottom. (+1/0) lies 1.42 eV above the valence-band top and 1.75 eV below the conduction-band bottom. No negative state was found to be stable in the gap.", "Counting from the valence-band top, the study from r²SCAN+rVV10's energies, in HSE06's gap of 2.6 eV, has (+2/+1) at 0.59 eV; (+1/0) at 0.92 eV. That puts (+2/+1) 2.00 eV and (+1/0) 1.67 eV below HSE06's conduction-band bottom.", "At a charge of +2, one Se atom nearby moves 1.2 Å towards the site, and then has 2 As at 2.45 to 2.54 Å and 2 Ba at 3.35 to 3.46 Å. At a charge of +1, with one unpaired electron and 63% of the atoms' spin on one As, its nearest As (at first 2.38 Å away) moves about 0.3 Å inwards. At a charge of 0, its nearest As (at first 2.38 Å away) moves about 0.65 Å inwards.", "At a charge of +1 at least one starting structure didn't settle, or rearranged the whole cell, and is left out. No run was made at a negative charge, since the search stops where PBEsol shows no level of the defect's own for more electrons, so such a state isn't ruled out."]}, "run_times": {"this_property": ["Our DFT code, r²SCAN DFPT permittivity and Born charges with their ground state (28 atoms, 24 k-points, 72-point k-mesh for the density and further k-points of its own for the field's response): 7.6 min on 16 vCPUs (Intel Xeon).", "Our DFT code, RPA@r²SCAN dielectric matrix at one q-point with its ground state (28 atoms, 2 k-points, 3,630 empty bands, 100 eV screening cutoff): 11 min on 16 vCPUs (Intel Xeon).", "Our DFT code, DD-RSH-CAM single point (28 atoms, 12 k-points): 4.9 min on 32 vCPUs (Intel Xeon).", "Our DFT code, DD-RSH-CAM's screened stand-in single point with band energies (28 atoms, 12 k-points, bands at 3 k-points): 5.9 min on 32 vCPUs (Intel Xeon).", "Our DFT code, r²SCAN single point (28 atoms, 12 k-points): 19 s on 4 vCPUs (Intel Xeon).", "Our DFT code, r²SCAN single point (28 atoms, 54 k-points): 11 s on 16 vCPUs (AMD EPYC).", "Our DFT code, r²SCAN single point with band energies, 3 runs (28 atoms): from 14 s (24 k-points, bands at 4 k-points) to 52 s (12 k-points, bands at 49 k-points) on 16 vCPUs (Intel Xeon), summing to 99 s.", "Our DFT code, HSE06 single point with band energies (28 atoms, 12 k-points, bands at 3 k-points): 6.1 min on 32 vCPUs (Intel Xeon).", "Our DFT code, r²SCAN DFPT Γ-point phonons, permittivity and Born charges with their ground state (28 atoms, 24 k-points, 72-point k-mesh for the density and further k-points of its own for the field's response): 9.6 min on 16 vCPUs (Intel Xeon).", "Our DFT code, r²SCAN DFPT Γ-point phonons with their ground state (28 atoms, 72 k-points): 7.7 min on 16 vCPUs (Intel Xeon).", "pydefect, finite-size charge corrections, 9 runs: 2 to 4 s each on 4 vCPUs, summing to 27 s.", "Its runs, timed or not, include those on the perfect crystal, and the semilocal search for the defect's structures."]}}